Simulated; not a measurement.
{"formula": "MgCd3Se4", "space_group": "P-43m", "property": "point defect", "of": {"defect": "Se vacancy"}, "method": {"name": "DD-RSH-CAM supercell at one k-point, with the atoms held where r²SCAN+rVV10 left them after a search in PBEsol, and corrected for its size", "program": "VASP 6.6.1, with our DFT code for the band gap and the permittivities, and pydefect 0.10.1 for the correction", "known_error": "Seven anion vacancies' levels were 0.2 eV from measured ones on average."}, "notes": ["Charges from +2 to −2 were calculated, in a supercell of 48 atoms whose images lie 10.5 Å apart. There, at one mean-value k-point, away from Γ, VASP relaxed 13 defect structures with PBEsol, and then, with r²SCAN+rVV10, the best at each charge that the defect held. A relaxation stops, often at its first step in the second functional, once it is predicted to gain under 4 meV more in the first or 8 meV in the second, and that gain is counted. One that runs out of steps may have up to 50 meV left. The size correction (after Kumagai and Oba) uses a static permittivity of 8.8.", "The remaining notes are on the crystal's structure and ground state.", "The gap in r²SCAN+rVV10 is typically 20 to 30% too narrow, by our tests."], "structure": {"cell": {"a": 6.057}, "sites": [["Mg", "1a", 0, 0, 0], ["Cd", "3c", 0, 0.5, 0.5], ["Se", "4e", 0.2446, 0.2446, 0.2446]], "relaxed_in": "r²SCAN+rVV10", "starting_structure": "a calculated one from the Open Quantum Materials Database"}, "values": {"host_band_gap_eV": 2.64, "stable_charges": [2, 0], "transition_levels": [{"charges": "+2/0", "above_valence_band_eV": 1.74, "below_conduction_band_eV": 0.89}]}, "ground_state": {"method": "r²SCAN+rVV10", "program": "our DFT code", "energy_above_hull_meV_per_atom": 8, "magnetic_order": "none"}, "notes_on_the_results": {"notes": ["VASP then ran DD-RSH-CAM on five of the defect's structures and on the perfect cell, with the atoms held. Those are the states that were stable in r²SCAN or might become so, and the hybrid hasn't tested any other charge. The valence-band top is the perfect cell's highest level, moved by r²SCAN's step from its k-point to the true top, and the gap of 2.6 eV is DD-RSH-CAM's by our DFT code. DD-RSH-CAM's share of exact exchange falls from 100% at short range to 17% at long range, which is the inverse of the crystal's electronic permittivity, and is half way between at 0.4 Å.", "As the Fermi level rises through the gap, the defect's charge goes from +2 to 0. (+2/0) lies 1.74 eV above the valence-band top and 0.89 eV below the conduction-band bottom. It takes more than one electron at once (negative U), and there the charge +1 lies 0.46 eV higher. No negative state was found to be stable in the gap (though the crossing (0/−1) lies only 0.45 eV inside the conduction band).", "Counting from the valence-band top, the study from r²SCAN+rVV10's energies, in HSE06's gap of 2.0 eV, has (+2/0) at 1.11 eV. That puts (+2/0) 0.93 eV below HSE06's conduction-band bottom.", "At a charge of +2, its nearest Mg (at first 2.57 Å away) moves about 0.65 Å outwards, and its 3 nearest Cd (at first 2.64 Å away) move about 0.65 Å outwards. At a charge of 0, its nearest Mg (at first 2.57 Å away) moves about 0.5 Å outwards, and its 3 nearest Cd (at first 2.64 Å away) move about 0.65 Å inwards."]}, "run_times": {"this_property": ["Our DFT code, r²SCAN DFPT permittivity and Born charges with their ground state (8 atoms, 5×5×5 k-mesh, further k-points of its own for the field's response): 21 s on 16 vCPUs (AMD EPYC).", "Our DFT code, RPA@r²SCAN dielectric matrix at one q-point with its ground state (8 atoms, 4 k-points, 927 empty bands, 150 eV screening cutoff): 15 s on 16 vCPUs (AMD EPYC).", "Our DFT code, DD-RSH-CAM single point (8 atoms, 54 k-points): 28 s on 16 vCPUs (AMD EPYC).", "Our DFT code, r²SCAN single point, 2 runs (8 atoms): 5 s (54 k-points) and 8 s (256 k-points) on 4 vCPUs.", "Our DFT code, r²SCAN single point with band energies, 3 runs (8 atoms): from 3 s (54 k-points, bands at 2 k-points) to 10 s (5×5×5 k-mesh, bands at 4 k-points) on 4 vCPUs, summing to 23 s.", "Our DFT code, HSE06 single point (8 atoms, 54 k-points): 14 s on 16 vCPUs (AMD EPYC).", "Our DFT code, r²SCAN DFPT Γ-point phonons, permittivity and Born charges with their ground state (8 atoms, 5×5×5 k-mesh, further k-points of its own for the field's response): 40 s on 16 vCPUs (AMD EPYC).", "pydefect, finite-size charge corrections, 18 runs: 2 to 4 s each on 4 vCPUs, summing to 46 s.", "Its runs, timed or not, include those on the perfect crystal, and the semilocal search for the defect's structures."]}}